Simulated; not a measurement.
{"formula": "CsKS3", "space_group": "Cmc2_1", "property": "orbital make-up of the electronic states", "method": {"name": "r²SCAN+rVV10, with Löwdin's projections of the states", "program": "our DFT code", "known_error": "In our tests on 61 crystals, our DFT code and VASP agreed within 0.05 eV on a centre and 1 point on a share nine times in ten, but another choice of orbitals often changes a share by 10 to 60% of itself, and typically moves a centre by 0.1 eV, or by 0.3 for an early metal's d and 0.7 for a metal's p."}, "notes": ["Our DFT code projects the states on free atoms' orbitals, made orthogonal by Löwdin's method, and our own script averages over energy, so counts and shares are approximate.", "A shell's centre is the mean energy of the middle 80% of its filled states, over all its element's atoms, and its marks are the means around their 10% and 90% points. Its count includes its share of the bonds, so a formally empty shell has one too.", "Energies are from the valence-band top, and states are counted down to −17 eV. A shell may have gaps between its marks, so its centre is a mean and needn't be a level. Weight in a distant band can pull a mark far out, and the centre too.", "The shares of the highest filled and the lowest empty state are means over any states that are degenerate with them. Those within 0.3 eV can differ, since a flatter band nearby can outweigh that state.", "The rest of the states lies in shells that aren't named, such as most elements' outer s, or in no orbital, as between the atoms. Most metals' empty p shells aren't projected on, so their neighbours' counts and shares take in part of that weight.", "The empty d shell of Cs isn't projected on, so the other atoms' shares take in part of that weight.", "These states are calculated without spin–orbit coupling, which would split Cs 5p.", "The remaining notes are on the crystal's structure and ground state.", "The gap in r²SCAN+rVV10 is typically 20 to 30% too narrow, by our tests."], "structure": {"cell": {"a": 7.742, "b": 10.09, "c": 7.626}, "sites": [["Cs", "4a", 0, 0.0584, 0], ["K", "4a", 0, 0.3944, 0.2217], ["S", "4a", 0, 0.2941, 0.6752], ["S", "8b", 0.2138, 0.3353, 0.8327]], "relaxed_in": "r²SCAN+rVV10", "starting_structure": "a calculated one, made by putting other elements into a structure from the Materials Project or the Crystallography Open Database and relaxing it with the learned potential PET-OMat"}, "values": {"filled_shells": {"Cs 5p": {"electrons_per_atom": 6.0, "centre_eV": -8.43, "lower_mark_eV": -8.9, "upper_mark_eV": -7.8}, "K 3p": {"electrons_per_atom": 6.0, "centre_eV": -13.7, "lower_mark_eV": -13.8, "upper_mark_eV": -13.6}, "S 3p": {"electrons_per_atom": 4.6, "centre_eV": -2.82, "lower_mark_eV": -7.2, "upper_mark_eV": -0.4}}, "shares_within_0.3_eV_of_the_valence_band_top_percent": {"S 3p": 94, "the rest": 6}, "shares_within_0.3_eV_of_the_conduction_band_bottom_percent": {"S 3p": 65, "the rest": 35}, "shares_of_the_highest_filled_state_percent": {"S 3p": 96, "the rest": 4}, "shares_of_the_lowest_empty_state_percent": {"S 3p": 62, "the rest": 38}}, "ground_state": {"method": "r²SCAN+rVV10", "program": "our DFT code", "energy_above_hull_meV_per_atom": 0, "magnetic_order": "none"}, "notes_on_the_results": {"notes": ["The highest energy at which Cs 5p holds most of the states is −8.03 eV, and the next band begins 2.65 eV above that. The highest energy at which K 3p holds most of the states is −13.63 eV, and the next band begins 0.75 eV above that."]}, "run_times": {"this_property": ["Our DFT code, r²SCAN+rVV10 single point with density of states (10 atoms, 4×4×4 k-mesh, 648-point k-mesh for the density of states): 32 s on 16 vCPUs (Intel Xeon)."]}}